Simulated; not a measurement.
{"formula": "Y2(CN2)3", "space_group": "R-3c", "property": "surface energy and band edges", "of": {"face": "(1 1 -2 0)", "termination": "CN2 (out of CN4), with 2 N (out of CN4) at 0.58 Å and 2 C at 0.93 Å beneath it as cut"}, "method": {"name": "r²SCAN on a slab, with HSE06 for the band edges that are marked so", "program": "dft", "known_error": "In our tests on ten faces, ionisation energies were on average 0.4 eV off in HSE06 and 0.8 in r²SCAN, and up to 1.1 and 1.7 too low (MgO), and seven faces' affinities 0.3 and 0.4 eV off on average, and up to 0.9 and 1.2; the surface energy is untested."}, "notes": ["The band edges are the crystal's own, and leave out the face's states in the gap.", "The cut isn't flat, but goes round some atoms.", "The cut breaks 7.2 Y–N (2.34 Å) bonds per nm², for the two new faces together.", "The slab is bare and stoichiometric. A learned potential (PET-OMat) chose its cut and starting positions, from which r²SCAN relaxed it, with its middle held. A reconstruction may have been missed.", "The remaining notes are on the crystal's structure and ground state.", "The gap in r²SCAN is typically 20 to 30% too narrow, by our tests."], "structure": {"cell": {"a": 6.451, "c": 29.738}, "sites": [["Y", "12c", 0, 0, 0.1635], ["C", "18e", 0.2926, 0, 0.25], ["N", "36f", 0.0065, 0.4143, 0.9553]], "relaxed_in": "r²SCAN", "starting_structure": "a calculated one from the Materials Project", "slab": {"atoms": 132, "thickness_A": 19.4, "surface_cell": {"a": 10.59, "b": 11.17, "gamma": 110.6}}}, "values": {"surface_energy_J_per_m2": 0.73, "ionisation_energy_eV": 7.28, "electron_affinity_eV": 2.87, "ionisation_energy_hse06_eV": 7.85, "electron_affinity_hse06_eV": 2.62, "gap_at_face_eV": 3.1, "filled_surface_states_above_valence_top_eV": 1.3, "tensile_surface_stress_averaged_over_directions_N_per_m": -0.1, "outer_atoms_move_out_from_slab_middle_A": {"N": -0.09, "C": -0.09}}, "ground_state": {"method": "r²SCAN", "program": "dft", "energy_above_hull_meV_per_atom": 7, "magnetic_order": "none"}, "notes_on_the_results": {"notes": ["Another cut of this face gives 0.68 J/m².", "The remaining notes are on the crystal's structure and ground state.", "The crystal lies 7 meV per atom above another structure of this formula, one built by analogy with a form of Tm₂C₃N₆, in space group C2/m."]}, "run_times": {"this_property": ["The learned potential PET-OMat, first guess at the structure, which DFT may not use (22 atoms): 9 s on 4 vCPUs (AMD EPYC).", "The learned potential PET-OMat, screening and relaxations of candidate slabs, 4 runs: from 4.8 min (at most 128 atoms, 1 face) to 11 min (at most 128 atoms, 12 faces) on 16 vCPUs, summing to 27 min.", "r²SCAN relaxation in a fixed cell, 8 runs (cell with vacuum): from 18 s (44 atoms, 6 k-points, 7 steps) to 57 s (132 atoms, 4 k-points, 5 steps) on 16 vCPUs (AMD EPYC), summing to 4.7 min.", "r²SCAN single point, 11 runs (cell with vacuum): from 6 s (44 atoms, 4 k-points) to 49 s (132 atoms, 4 k-points) on 16 vCPUs (AMD EPYC), summing to 4.4 min.", "r²SCAN single point, 4 runs: from 13 s (22 atoms, 32 k-points) to 26 s (44 atoms, 4 k-points, cell with vacuum) on 4 vCPUs (AMD EPYC), summing to 70 s.", "r²SCAN single point with band energies, 4 runs (cell with vacuum): from 30 s (66 atoms, 8 k-points, bands at 14 k-points) to 1.8 min (132 atoms, 4 k-points, bands at 14 k-points) on 16 vCPUs (AMD EPYC), summing to 4.6 min.", "r²SCAN single point with band energies (22 atoms, 25 k-points, bands at 1 k-point): 7 s on 4 vCPUs (AMD EPYC).", "HSE06 single point with band energies (22 atoms, 25 k-points, bands at 4 k-points): 20 s on 16 vCPUs (AMD EPYC).", "HSE06 single point, 4 runs (4 k-points, cell with vacuum): from 33 s (44 atoms) to 2.9 min (88 atoms) on 16 vCPUs (AMD EPYC), summing to 7.0 min.", "Together these used 13 vCPU-hours.", "These runs were for 4 cuts of its faces together."]}}